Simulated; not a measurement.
{"formula": "CaMg2As2", "space_group": "P-3m1", "property": "point defect", "of": {"defect": "Ca on Mg's site"}, "method": {"name": "r²SCAN supercell at one k-point, searched from several starting structures in PBEsol, corrected for its size, and set against HSE06's band edges", "program": "VASP 6.6.1, with our DFT code for the band edges and the permittivity, and pydefect 0.10.1 for the correction"}, "notes": ["Charges from +2 to −2 were calculated, in a supercell of 50 atoms whose images lie 10.4 Å apart. There, at one mean-value k-point, away from Γ, VASP relaxed 15 defect structures with PBEsol, and then, with r²SCAN, the best at each charge that the defect held. A relaxation stops, often at its first step in the second functional, once it is predicted to gain under 4 meV more in the first or 8 meV in the second, and that gain is counted. One that runs out of steps may have up to 50 meV left. The size correction (after Kumagai and Oba) uses a static permittivity of 13.2 to 15.6 by axis.", "An electron that might trap itself beside it wasn't sought. Only the nearest neighbours are listed, so longer bonds may be left out.", "The remaining notes are on the crystal's structure and ground state.", "The gap in r²SCAN is typically 20 to 30% too narrow, by our tests."], "structure": {"cell": {"a": 4.347, "c": 7.117}, "sites": [["Ca", "1a", 0, 0, 0], ["Mg", "2d", "1/3", "2/3", 0.3662], ["As", "2d", "1/3", "2/3", 0.7492]], "relaxed_in": "r²SCAN", "starting_structure": "a measured one from the Crystallography Open Database"}, "values": {"host_band_gap_eV": 1.91, "stable_charges": [0], "transition_levels": [], "formation_energy_with_fermi_level_at_valence_band_top_eV": {"0": 0.48}, "formation_energy_with_fermi_level_in_mid_gap_eV": 0.48, "growth_for_these_energies": {"favours_the_defect": "most", "chemical_potentials_from_elements_at_0_K_eV": {"Ca": -0.65, "Mg": 0.0}, "in_equilibrium_with": ["solid Ca₂MgAs₂ from OQMD"]}, "opposite_growth": {"chemical_potentials_from_elements_at_0_K_eV": {"Ca": -1.72, "Mg": 0.0}, "in_equilibrium_with": ["solid Mg₃As₂ from the Materials Project"], "adds_to_formation_energy_eV": 1.07}}, "ground_state": {"method": "r²SCAN", "program": "our DFT code", "energy_above_hull_meV_per_atom": 0, "magnetic_order": "none"}, "notes_on_the_results": {"notes": ["Aligned by the mean electrostatic potential, HSE06's valence-band top lies 0.21 eV below r²SCAN's, and its conduction-band bottom 0.04 eV above r²SCAN's, whose gap is 1.66 eV with the supercell's settings. Unless it is said below, a deep level stays put while those edges move, so its depth changes by that edge's shift.", "The defect is neutral at every Fermi level, with no level in the gap.", "At a charge of 0, it has 4 As at 2.76 to 2.82 Å and 3 Mg at 3.22 Å, where Mg had 4 As at 2.64 to 2.73 Å and 3 Mg at 3.15 Å."], "on_the_method": {"known_error": "This sort of defect wasn't checked systematically, but donors' levels deeper than 0.1 eV were 0.4 eV from measured ones on average, and anion vacancies' 0.6 eV; formation energies were 0.5 eV off for Schottky and Frenkel pairs, nearly all in halides, and a like calculation of neutral oxygen vacancies was 0.8 eV off."}}, "run_times": {"this_property": ["Our DFT code, r²SCAN single point (5 atoms, 108 k-points): 4 s on 4 vCPUs (AMD EPYC).", "Our DFT code, HSE06 single point with band energies (5 atoms, 108 k-points, bands at 2 k-points): 23 s on 16 vCPUs (AMD EPYC).", "Our DFT code, r²SCAN single point with band energies (5 atoms, 196 k-points, bands at 4 k-points): 5 s on 4 vCPUs (AMD EPYC).", "Our DFT code, r²SCAN DFPT Γ-point phonons, permittivity and Born charges with their ground state (5 atoms, 144 k-points, 405-point k-mesh for the density and further k-points of its own for the field's response): 19 s on 16 vCPUs (AMD EPYC).", "pydefect, finite-size charge corrections, 12 runs: 2 s each on 4 vCPUs (AMD EPYC), summing to 24 s.", "Its runs, timed or not, include those on the perfect crystal, and any on an element, but not those behind its hull of competing phases."]}}